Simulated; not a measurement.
{"material": "amorphous SiO₂/largely crystalline HfO₂ with an oxide layer of 50% Ce and 50% Mg", "family": "dipole layers between amorphous silica and largely crystalline hafnia", "design": {"dopant": "Ce", "codopant": "Mg", "share": 50}, "added_cations_1e14_per_cm2": {"Ce": 3.63, "Mg": 3.63}, "method": "Learned potentials made this structure. NEP89 quenched the two films, and PET-MAD relaxed them, and then, with every mass set to 25 u, melted the middle of the stack at 5000 K, held it at 3200 K for 4.5 ps, cooled it to 1400 K in 9 ps and then to 100 K, and relaxed it. r²SCAN at 500 eV (PAW, Γ point, dipole correction) then relaxed it for up to 12 steps, towards 0.12 eV/Å. Atoms tagged 0 stayed where the potentials put them, and those tagged 2 moved as one body. The undoped stacks' and crystalline oxides' values were calculated beforehand in the DFT code, with the same PAW files. A threshold shift is the vacuum step of a blank, which is the same stack with a layer of HfO₂, less this stack's.", "check_against_measurements": "This method missed its check: for six elements, differences between mean shifts were 0.32 V off, where 0.25 was allowed and predicting no change gives 0.44. That supports a large change's direction, and not its size. The other quantities are unchecked. No measured shift was compared for Ce.", "limits": "There is no silicon channel, gate metal or fixed charge, and the layer was put at the interface by hand. The potentials have no explicit long-range electrostatics. PET-MAD's energies favour large dipoles more than r²SCAN's do, so it probably exaggerates differences between layers. The slab's free faces can set its gap. The melt's height is fixed by an assumed volume for each oxide, which the added thickness mostly repeats.", "note": "This is one small glass. Its step scatters from glass to glass by 0.6 to 1.2 V, depending on the layer, so only the mean of many is a prediction. A state's shares are as the DFT code divides it among the atoms, and another division would give other shares.", "zero_of_the_shifts": "The blank only adds HfO₂ to HfO₂, which should shift nothing, yet its vacuum step lies 0.26 ± 0.05 V from that of the stack with no layer, for an unknown cause. So the zero of these shifts is unsure by about that much, and those from the blank were mostly more negative than the measured ones.", "threshold_shift_of_all_cells_V": {"mean": -0.422, "standard_error": 0.064, "cells": 125, "mean_from_the_stack_with_no_layer": -0.147}, "r2SCAN": {"vacuum_step_hafnia_less_silica_eV": -1.442, "slab_gap_eV": 1.254, "highest_filled_state_shares": {"O": 0.93, "Si": 0.0, "Hf": 0.03, "Mg": 0.01, "Ce": 0.03}, "lowest_empty_state_shares": {"O": 0.04, "Si": 0.0, "Hf": 0.0, "Mg": 0.0, "Ce": 0.96}, "threshold_shift_V": -0.203, "largest_force_left_eV_per_angstrom": 0.088, "dopants": {"Ce": {"effective_coordination_number": 4.19, "oxygen_bond_angstrom": 2.206, "share_of_its_oxygens_on_Si": 0.33, "share_of_its_oxygens_on_Hf": 0.47}, "Mg": {"effective_coordination_number": 3.96, "oxygen_bond_angstrom": 1.992, "share_of_its_oxygens_on_Si": 0.35, "share_of_its_oxygens_on_Hf": 0.76}}, "Si_O_Si_bridges": 43, "oxygens_on_one_Si": 10, "O_O_bonds": 0}, "structure_from_the_learned_potentials": {"cell_angstrom": [10.5, 10.5, 29.0], "elements": "O O O O O O Si Si Si O O O Si O Si Si Si Si O O O O O Si O O O Si O O Si O O O Si O O O Si O O Si O O O O O Si Si O Si O O O O O Si O O Si O Si O Si Si Si O O Si O O O O Hf Hf O Hf Hf O O Hf O O O Hf O O O O O O O Hf O Hf O O O O O Hf Hf O O O Hf Hf Hf O Hf O Hf O O O Hf O Hf O O O O O Hf O O O O O Hf O O Hf O Hf O O O Hf O O Hf Hf O O Mg O O O Ce O Ce O O O O O Ce O Mg O Mg Mg Ce", "tags": "11001100000011010001100001110101101101101100000100001011100001010101011112222112122221212122212121222122211211112112121221211112221211111111221211111111111111111111", "positions_angstrom": [[0.769, 5.621, 12.345], [2.857, 4.405, 13.323], [2.245, 6.961, 6.119], [9.739, 0.756, 5.332], [0.234, 1.167, 11.032], [6.76, 10.304, 10.497], [4.377, 3.445, 6.9], [8.325, 4.834, 6.681], [2.793, 5.748, 7.047], [3.972, 4.904, 6.268], [1.731, 2.239, 8.971], [9.006, 8.667, 5.66], [3.931, 9.293, 11.403], [4.965, 8.881, 12.573], [6.05, 4.673, 8.909], [7.624, 0.613, 11.634], [5.438, 9.182, 6.737], [8.047, 7.608, 6.457], [8.058, 1.578, 7.103], [2.477, 2.259, 11.438], [3.067, 5.584, 10.897], [2.16, 9.079, 7.87], [0.265, 2.458, 6.909], [9.608, 6.411, 8.692], [4.755, 3.789, 8.461], [7.074, 4.077, 10.003], [3.888, 9.274, 17.943], [10.467, 10.1, 11.382], [3.973, 8.956, 6.061], [2.672, 8.792, 15.334], [6.451, 1.424, 6.981], [7.884, 2.151, 11.413], [1.938, 1.232, 13.869], [10.213, 9.863, 7.54], [10.136, 4.971, 11.33], [0.367, 3.746, 10.573], [1.187, 9.284, 5.462], [5.448, 6.019, 9.647], [2.892, 1.152, 12.544], [9.506, 5.06, 7.793], [9.586, 6.07, 10.26], [2.347, 2.033, 15.273], [5.422, 9.258, 8.38], [1.712, 4.614, 7.519], [3.032, 2.526, 6.787], [6.487, 8.022, 6.33], [5.645, 2.652, 6.269], [3.906, 6.523, 9.866], [9.346, 2.083, 6.243], [3.34, 6.514, 8.36], [2.411, 8.58, 6.334], [6.914, 4.845, 7.528], [6.972, 0.271, 13.074], [8.411, 7.38, 8.066], [0.505, 9.337, 10.049], [8.842, 10.04, 11.53], [1.185, 2.355, 10.492], [0.404, 7.352, 8.463], [8.251, 6.157, 5.744], [1.647, 2.975, 7.541], [6.047, 0.08, 6.177], [2.508, 5.685, 12.438], [5.942, 1.275, 8.514], [7.38, 3.717, 11.579], [10.173, 9.781, 5.918], [5.586, 10.488, 9.408], [8.738, 3.546, 5.759], [4.287, 10.496, 10.327], [0.667, 8.96, 8.483], [6.155, 3.962, 12.526], [3.709, 8.005, 10.461], [2.957, 6.96, 13.315], [5.918, 6.506, 16.265], [2.153, 4.358, 22.135], [9.15, 4.352, 22.141], [0.402, 0.217, 21.844], [0.407, 6.942, 23.237], [7.25, 8.18, 19.511], [7.355, 9.172, 17.756], [7.404, 5.468, 21.857], [8.945, 0.263, 17.784], [7.404, 0.218, 21.85], [5.656, 5.798, 23.668], [0.386, 2.939, 21.652], [3.903, 1.689, 23.236], [1.347, 3.295, 15.407], [2.152, 0.549, 23.654], [4.431, 1.524, 12.864], [5.65, 2.986, 23.621], [1.976, 1.694, 19.425], [2.162, 8.242, 23.6], [3.92, 8.191, 21.648], [0.398, 1.69, 23.236], [2.244, 9.459, 20.0], [3.911, 6.944, 23.236], [2.114, 6.973, 19.655], [9.157, 8.239, 23.614], [3.938, 2.34, 15.195], [2.157, 5.802, 23.66], [2.145, 2.989, 23.603], [5.657, 9.604, 22.132], [0.492, 8.344, 19.493], [9.153, 0.544, 23.661], [3.906, 0.218, 21.842], [5.661, 8.24, 23.611], [7.49, 2.726, 19.471], [5.602, 1.036, 14.514], [5.656, 4.353, 22.144], [10.198, 7.374, 14.97], [3.832, 2.878, 19.489], [5.654, 6.794, 19.662], [5.648, 5.586, 18.007], [5.648, 0.544, 23.659], [9.356, 1.578, 19.496], [0.476, 9.825, 18.09], [7.401, 1.69, 23.243], [2.18, 4.17, 20.032], [9.152, 9.603, 22.134], [4.24, 1.297, 18.405], [9.16, 5.796, 23.665], [3.911, 2.94, 21.655], [9.11, 5.017, 16.087], [3.908, 5.466, 21.851], [2.48, 0.171, 18.17], [7.697, 6.583, 18.268], [7.362, 4.012, 17.888], [7.071, 1.144, 18.424], [9.144, 2.987, 23.619], [7.399, 2.937, 21.658], [2.155, 9.608, 22.128], [9.098, 9.088, 19.961], [0.403, 5.465, 21.85], [3.932, 8.018, 19.487], [5.688, 3.727, 19.968], [0.386, 2.851, 19.575], [9.112, 4.17, 19.956], [3.914, 4.239, 18.033], [10.376, 6.815, 18.381], [2.23, 5.504, 18.263], [5.652, 9.362, 19.985], [0.401, 8.189, 21.651], [7.409, 6.944, 23.243], [9.213, 5.215, 18.094], [7.41, 8.188, 21.653], [9.21, 9.61, 15.965], [4.551, 3.529, 13.483], [9.239, 1.814, 16.767], [1.958, 0.904, 16.384], [6.674, 2.447, 15.11], [0.605, 9.362, 14.926], [2.699, 10.09, 12.097], [0.666, 5.237, 14.96], [0.513, 4.167, 18.065], [1.86, 5.983, 16.349], [5.385, 9.983, 15.702], [3.897, 6.682, 17.919], [0.354, 9.497, 12.821], [4.41, 7.946, 14.914], [8.787, 4.472, 12.087], [6.873, 8.846, 12.642], [6.988, 7.868, 14.242], [5.608, 10.402, 17.806], [8.077, 3.191, 16.112], [8.041, 7.64, 15.945]]}, "structure_after_r2SCAN": {"cell_angstrom": [10.5, 10.5, 29.0], "elements": "O O O O O O Si Si Si O O O Si O Si Si Si Si O O O O O Si O O O Si O O Si O O O Si O O O Si O O Si O O O O O Si Si O Si O O O O O Si O O Si O Si O Si Si Si O O Si O O O O Hf Hf O Hf Hf O O Hf O O O Hf O O O O O O O Hf O Hf O O O O O Hf Hf O O O Hf Hf Hf O Hf O Hf O O O Hf O Hf O O O O O Hf O O O O O Hf O O Hf O Hf O O O Hf O O Hf Hf O O Mg O O O Ce O Ce O O O O O Ce O Mg O Mg Mg Ce", "tags": "11001100000011010001100001110101101101101100000100001011100001010101011112222112122221212122212121222122211211112112121221211112221211111111221211111111111111111111", "positions_angstrom": [[0.818, 5.587, 12.304], [2.927, 4.422, 13.322], [2.245, 6.961, 6.119], [9.739, 0.756, 5.332], [0.256, 1.177, 11.047], [6.766, 10.302, 10.48], [4.377, 3.445, 6.9], [8.325, 4.834, 6.681], [2.793, 5.748, 7.047], [3.972, 4.904, 6.268], [1.731, 2.239, 8.971], [9.006, 8.667, 5.66], [3.958, 9.275, 11.398], [4.987, 8.877, 12.576], [6.05, 4.673, 8.909], [7.634, 0.611, 11.608], [5.438, 9.182, 6.737], [8.047, 7.608, 6.457], [8.058, 1.578, 7.103], [2.506, 2.268, 11.419], [3.11, 5.563, 10.876], [2.16, 9.079, 7.87], [0.265, 2.458, 6.909], [9.608, 6.411, 8.692], [4.755, 3.789, 8.461], [7.093, 4.075, 9.986], [4.093, 9.008, 17.744], [10.477, 10.108, 11.352], [3.973, 8.956, 6.061], [2.789, 8.764, 15.351], [6.451, 1.424, 6.981], [7.875, 2.157, 11.422], [1.98, 1.187, 13.802], [10.213, 9.863, 7.54], [10.156, 4.964, 11.308], [0.375, 3.74, 10.55], [1.187, 9.284, 5.462], [5.47, 6.027, 9.634], [2.938, 1.13, 12.482], [9.506, 5.06, 7.793], [9.598, 6.072, 10.26], [2.398, 1.94, 15.218], [5.422, 9.258, 8.38], [1.712, 4.614, 7.519], [3.032, 2.526, 6.787], [6.487, 8.022, 6.33], [5.645, 2.652, 6.269], [3.93, 6.52, 9.849], [9.346, 2.083, 6.243], [3.34, 6.514, 8.36], [2.411, 8.58, 6.334], [6.914, 4.845, 7.528], [7.005, 0.235, 13.046], [8.411, 7.38, 8.066], [0.531, 9.351, 10.036], [8.859, 10.052, 11.476], [1.201, 2.356, 10.486], [0.404, 7.352, 8.463], [8.251, 6.157, 5.744], [1.647, 2.975, 7.541], [6.047, 0.08, 6.177], [2.558, 5.684, 12.407], [5.942, 1.275, 8.514], [7.397, 3.731, 11.564], [10.173, 9.781, 5.918], [5.586, 10.488, 9.401], [8.738, 3.546, 5.759], [4.293, 10.492, 10.328], [0.667, 8.96, 8.483], [6.176, 4.034, 12.5], [3.736, 7.994, 10.454], [2.949, 6.982, 13.272], [6.085, 6.309, 16.097], [2.359, 4.096, 21.934], [9.356, 4.09, 21.94], [0.607, -0.045, 21.642], [0.612, 6.68, 23.035], [7.447, 7.929, 19.326], [7.542, 8.924, 17.577], [7.61, 5.206, 21.655], [9.101, 0.045, 17.597], [7.61, -0.044, 21.649], [5.861, 5.536, 23.466], [0.591, 2.677, 21.451], [4.108, 1.427, 23.035], [1.42, 3.203, 15.374], [2.357, 0.287, 23.452], [4.482, 1.487, 12.801], [5.856, 2.724, 23.42], [2.178, 1.46, 19.226], [2.367, 7.98, 23.398], [4.126, 7.929, 21.447], [0.603, 1.428, 23.034], [2.444, 9.215, 19.789], [4.117, 6.682, 23.035], [2.265, 6.731, 19.381], [9.362, 7.977, 23.412], [3.986, 2.248, 15.142], [2.363, 5.54, 23.458], [2.35, 2.727, 23.401], [5.862, 9.342, 21.931], [0.655, 8.121, 19.273], [9.358, 0.282, 23.46], [4.111, -0.044, 21.64], [5.867, 7.978, 23.41], [7.703, 2.499, 19.293], [5.62, 0.95, 14.46], [5.862, 4.091, 21.943], [10.33, 7.204, 14.833], [4.043, 2.63, 19.295], [5.835, 6.549, 19.501], [5.867, 5.345, 17.84], [5.853, 0.282, 23.458], [9.595, 1.381, 19.23], [0.661, 9.59, 17.869], [7.606, 1.428, 23.042], [2.405, 3.929, 19.828], [9.358, 9.341, 21.933], [4.439, 1.037, 18.23], [9.365, 5.534, 23.464], [4.116, 2.678, 21.454], [9.241, 4.854, 15.913], [4.114, 5.204, 21.65], [2.674, -0.078, 17.991], [7.829, 6.322, 18.089], [7.561, 3.767, 17.706], [7.259, 0.885, 18.319], [9.349, 2.725, 23.418], [7.604, 2.675, 21.457], [2.36, 9.346, 21.927], [9.283, 8.884, 19.776], [0.608, 5.203, 21.649], [4.112, 7.763, 19.297], [5.893, 3.495, 19.769], [0.614, 2.649, 19.38], [9.312, 3.939, 19.768], [4.131, 3.977, 17.824], [10.404, 6.683, 18.154], [2.478, 5.246, 18.031], [5.848, 9.114, 19.776], [0.606, 7.927, 21.449], [7.614, 6.682, 23.042], [9.383, 4.997, 17.92], [7.616, 7.926, 21.452], [9.346, 9.393, 15.798], [4.624, 3.489, 13.479], [9.302, 1.557, 16.5], [2.04, 0.787, 16.299], [6.688, 2.391, 14.969], [0.744, 9.241, 14.83], [2.711, 10.064, 12.071], [0.795, 5.154, 14.833], [0.702, 4.013, 17.898], [2.079, 5.894, 16.191], [5.511, 9.807, 15.571], [4.13, 6.433, 17.735], [0.362, 9.449, 12.76], [4.507, 7.833, 14.94], [8.816, 4.466, 12.079], [6.904, 8.818, 12.595], [7.102, 7.725, 14.104], [5.806, 10.139, 17.728], [8.206, 3.01, 15.896], [8.202, 7.41, 15.763]]}, "run_times": ["melt and quench of 2 cells with the learned potential PET-MAD, 64 runs (164 atoms): 2,116 to 5,305 s each on 4 vCPUs (AMD EPYC, Intel Xeon).", "r²SCAN relaxation, 128 runs (164 atoms): 418 to 20,547 s each on 16 vCPUs (AMD EPYC, Intel Xeon).", "HSE06 single point, 4 runs (164 atoms): 503 to 865 s each on 16 vCPUs (AMD EPYC, Intel Xeon)."]}